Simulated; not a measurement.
{"formula": "Ca2SiO4", "space_group": "C2/c", "property": "electric field gradients and quadrupole couplings", "method": {"name": "r²SCAN", "program": "dft", "known_error": "In our tests on 74 crystals, 83 quadrupole couplings of various elements lay typically 10% from the measured ones, and within 25% four times in five, though small ones can be far off."}, "notes": ["The gradients are for atoms at rest. Vzz is the tensor's principal value of largest size. A coupling is the size of eQVzz/h, for the isotope's tabulated quadrupole moment Q (Stone, IAEA, INDC(NDS)-0833, 2021). A site's number counts its element's sites in the structure's order.", "The remaining notes are on the crystal's structure and ground state.", "The gap in r²SCAN is typically 20 to 30% too narrow, by our tests."], "values": {"sites": {"Ca1": {"Vzz_1e21_V_per_m2": -2.28, "asymmetry": 0.63, "isotope": "43Ca", "quadrupole_coupling_size_MHz": 2.25, "highest_NQR_line_MHz": 0.462}, "Ca2": {"Vzz_1e21_V_per_m2": 4.89, "asymmetry": 0.48, "isotope": "43Ca", "quadrupole_coupling_size_MHz": 4.83, "highest_NQR_line_MHz": 1.01}, "Ca3": {"Vzz_1e21_V_per_m2": 5.45, "asymmetry": 0.5, "isotope": "43Ca", "quadrupole_coupling_size_MHz": 5.37, "highest_NQR_line_MHz": 1.12}, "Si": {"Vzz_1e21_V_per_m2": -2.28, "asymmetry": 0.6}, "O1": {"Vzz_1e21_V_per_m2": 4.28, "asymmetry": 0.47, "Vzz_axis": "towards a neighbouring Si", "isotope": "17O", "quadrupole_coupling_size_MHz": 2.65, "highest_NQR_line_MHz": 0.765}, "O2": {"Vzz_1e21_V_per_m2": 3.81, "asymmetry": 0.27, "Vzz_axis": "towards a neighbouring Si", "isotope": "17O", "quadrupole_coupling_size_MHz": 2.36, "highest_NQR_line_MHz": 0.698}, "O3": {"Vzz_1e21_V_per_m2": 3.96, "asymmetry": 0.22, "Vzz_axis": "towards a neighbouring Si", "isotope": "17O", "quadrupole_coupling_size_MHz": 2.45, "highest_NQR_line_MHz": 0.729}, "O4": {"Vzz_1e21_V_per_m2": 2.97, "asymmetry": 0.18, "Vzz_axis": "towards a neighbouring Si", "isotope": "17O", "quadrupole_coupling_size_MHz": 1.84, "highest_NQR_line_MHz": 0.548}}}, "structure": {"cell": {"a": 16.389, "b": 5.401, "c": 9.981, "beta": 124.71}, "sites": [["Ca", "4c", 0.25, 0.25, 0], ["Ca", "4e", 0, 0.6378, 0.25], ["Ca", "8f", 0.1638, 0.2349, 0.5924], ["Si", "8f", 0.1066, 0.2107, 0.2099], ["O", "8f", 0.0053, 0.306, 0.4068], ["O", "8f", 0.1159, 0.0781, 0.767], ["O", "8f", 0.1677, 0.3934, 0.3704], ["O", "8f", 0.1706, 0.2228, 0.1279]], "relaxed_in": "r²SCAN", "starting_structure": "a calculated one from the Alexandria database"}, "ground_state": {"method": "r²SCAN", "program": "dft", "energy_above_hull_meV_per_atom": 57, "magnetic_order": "none"}, "notes_on_the_results": {"notes": ["By Löwdin's projections, O1's p orbital along the axis of Vzz holds 1.64 electrons, and the two across it 1.75 each on average; O2's p orbital along the axis of Vzz holds 1.64 electrons, and the two across it 1.75 each on average; O3's p orbital along the axis of Vzz holds 1.64 electrons, and the two across it 1.75 each on average. These counts move charge from anions to cations, so they compare only between sites with like neighbours, and to about 0.03 electron. In our tests an imbalance of under 0.2 electron followed the gradient poorly.", "The remaining notes are on the crystal's structure and ground state.", "The crystal lies 57 meV per atom above another structure of this formula, a measured one (COD 9014595) in space group Pnma."]}, "run_times": {"this_property": ["r²SCAN single point with electric field gradients (28 atoms, 120 k-points): 9 s on 16 vCPUs (AMD EPYC).", "r²SCAN single point (28 atoms, 120 k-points): 16 s on 16 vCPUs (AMD EPYC).", "Together these used 6.7 vCPU-minutes."]}}